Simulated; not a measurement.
{"formula": "Y4CoSe3", "space_group": "P2/c", "property": "refractive index and optical absorption", "method": {"name": "r²SCAN by independent particles, moved to HSE06's gap, without excitons, local fields, phonons or spin–orbit coupling", "program": "dft", "known_error": "We have no test on magnets, and in our tests on 54 other crystals with direct gaps over 1.2 eV, it missed the refractive index measured below the gap by 3% on average."}, "notes": ["In a magnet one shift for all transitions is crude, and those within an ion's own shell, which colour many such crystals, are missing.", "HSE06 can open a false gap in a magnetic chalcogenide, pnictide or intermetallic compound of V, Cr, Fe, Co or Ni that is really a metal, or make a real gap far too wide: in one of our tests three times the measured one.", "The onsets share the error of HSE06's gap. In our tests on 44 magnetic insulators of 3d metals, HSE06 missed the measured gap, mostly an edge of absorption, by 0.7 eV on average, and was usually too wide.", "The remaining notes are on the crystal's structure and ground state.", "r²SCAN can choose the wrong magnetic order, or give one to a crystal that really has none."], "caution": "Some of these results are doubtful; see the notes after them.", "values": {"refractive_index_at_long_wavelengths": 4.02, "electronic_permittivity": 16.1, "refractive_index_at_589_nm": 3.08, "refractive_index_at_589_nm_by_polarisation": {"at 9° from c": 2.62, "along b": 3.1, "nearly perpendicular to the bc plane": 3.46}, "birefringence_at_long_wavelengths": 0.339, "birefringence_at_589_nm": 0.833, "abbe_number": null, "onset_of_direct_absorption_at_1_per_μm_eV": 0.64, "onset_above_band_gap_eV": 0.21, "onset_of_direct_absorption_at_10_per_μm_eV": 1.0, "direct_absorption_at_589_nm_per_μm": 27, "efficiency_of_an_ideal_solar_cell_0.5_μm_thick_by_direct_absorption_percent": 10.4}, "structure": {"cell": {"a": 7.192, "b": 8.21, "c": 6.949, "beta": 109.28}, "sites": [["Y", "4g", 0.2221, 0.1142, 0.0023], ["Y", "4g", 0.2311, 0.346, 0.4769], ["Co", "2e", 0, 0.1196, 0.25], ["Se", "2e", 0, 0.6151, 0.25], ["Se", "2f", 0.5, 0.3849, 0.25], ["Se", "2f", 0.5, 0.875, 0.25]], "relaxed_in": "r²SCAN", "starting_structure": "a calculated one from the Alexandria database"}, "ground_state": {"method": "r²SCAN", "program": "dft", "energy_above_hull_meV_per_atom": 30, "magnetic_order": "antiferromagnetic"}, "notes_on_the_results": {"notes": ["Every transition is moved up by 0.26 eV, which makes the least direct gap 0.64 eV, as in HSE06. The band gap in HSE06 is 0.44 eV, and without phonons nothing is absorbed between the two.", "The transition across r²SCAN's least direct gap is weak: its Kane energy 2|p|²/m is 0.05 eV, as a mean over polarisations. The first transition at that point whose mean Kane energy is 1 eV or more lies 1.71 eV higher.", "The polarisations' onsets lie close together: their spread, from where one reaches 1 per μm to where all do, is 0.05 eV.", "Up to 8 eV, the mean ε₂, smoothed by 0.1 eV, has peaks of 15 at 1.3 eV, 10 at 2.8 eV and 8.7 at 4.5 eV.", "Light of 589 nm lies above the direct gap, so the index there is the real part of a complex one, which we haven't tested and which can change fast with the wavelength. The mean index rises by 0.2473 from 656 to 486 nm, for an Abbe number of 8.4, which doesn't count, since the crystal absorbs at or near those wavelengths.", "Sunlight (AM1.5G) offers 66.8 mA/cm² above the band gap of 0.44 eV, of which a film 500 nm thick on a mirror, with no reflection at its front, absorbs 61.0 by direct transitions. With only the radiative loss of a perfect absorber with that gap, a film's efficiency would be 10.4%.", "The remaining notes are on the crystal's structure and ground state.", "Calculated moments can open a gap as narrow as this crystal's in one that is really a metal, as r²SCAN's do in TaSe₂, though a real gap may also be wider."]}, "run_times": {"this_property": ["HSE06 single point with band energies, 4 runs (32 atoms, 12 k-points, spin-polarised): from 1.9 min (bands at 6 k-points) to 2.9 min (bands at 14 k-points) on 32 vCPUs (AMD EPYC), summing to 9.6 min.", "PBEsol+U single point, 6 runs (32 atoms, 4 k-points, spin-polarised): 19 to 28 s each on 4 vCPUs (AMD EPYC), summing to 2.3 min.", "PBEsol+U search for the lowest filling of the orbitals (32 atoms, 4 k-points, spin-polarised, light settings): 2.3 min on 4 vCPUs (AMD EPYC).", "r²SCAN single point with independent-particle optics (32 atoms, 75 k-points, 460 bands, k·p interpolation between the k-points, spin-polarised): 6.6 min on 16 vCPUs (AMD EPYC).", "r²SCAN single point with independent-particle optics (32 atoms, 75 k-points, 1 k-point for the optics, 140 empty bands, spin-polarised): 2.9 min on 16 vCPUs (AMD EPYC).", "Together these used 8.0 vCPU-hours."]}}